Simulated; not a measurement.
{"series": "A molecule breaks one of a surface atom's bonds (the etchant: F₂; the proton's relay: none; the surface: Si(100)-(2×1), with one F on each dimer atom; the site: 1; the bond: to *Si (a back bond); the atom's end groups: F; the atom's bonds to the solid: 3)", "what_changes": "the reacting element", "about": "These values are gathered from the members' own records, and the series may have further members that aren't given here. A pair of members is compared in the methods that have both. The methods disagree on it if two put it in opposite orders, each by more than any stated margin, and it's otherwise too close to tell if one is within that margin. Signs are counted likewise. A percentage is null where the mean size is within the margin. Agreement between methods doesn't show that they're right.", "quantities": [{"quantity": "the reaction energy, in eV", "methods_and_checks": ["Plane-wave PAW DFT on slabs in the DFT code, with no zero-point terms. A learned potential proposed the structures, r²SCAN+rVV10 converged them, and any other method is a single point on those. Where 17 saddles from the same search were set against experiments, mostly for small molecules on silicon and metals, r²SCAN+rVV10's energy from the gas was off by 0.38 eV on average (70% of their mean size), and too low in 16. Against seven measured activation energies of eliminations from silanes, halodisilanes and germanes in the gas, r²SCAN+rVV10 with zero-point terms was off by 0.18 eV on average (8%), and missed our mark on the changes between like reactions (0.28 eV off, or about 100% of their mean size). On those molecules ωB97M-V (7%) and CCSD(T) (5%) met our marks. The highest step of one atom's removal didn't predict the measured activation energies of eight whole etches of Si and SiO₂, and missed our mark. Three of those, all by halogens or their atoms, had a stage for which no path to a stable product was found, and the other five were off by 0.8 eV on average (about 80%). RPBE has no dispersion term, so can put a state that dispersion binds, as it does a large adsorbed molecule, far too high. The methods' agreement is therefore also counted without it."], "members": [{"member": "Ge", "note": "Its own record lists a doubt. A search for the etchant's first reaction there has a record of its own.", "r²SCAN+rVV10": -6.43, "HSE06-D3(BJ)": -6.08, "rev-vdW-DF2": -6.04, "RPBE": -5.38, "ωB97M-V": -6.45}, {"member": "Si", "note": "Its own record lists a doubt. A search for the etchant's first reaction there has a record of its own.", "r²SCAN+rVV10": -7.22, "HSE06-D3(BJ)": -6.89, "rev-vdW-DF2": -6.79, "RPBE": -6.09, "ωB97M-V": -7.31}], "agreement": {"margin": 0.03, "all methods but RPBE": {"on_each_member's_sign": {"agree": 2, "disagree": 0}, "on_each_pair's_order": {"agree": 1, "disagree": 0}}, "all methods": {"on_each_member's_sign": {"agree": 2, "disagree": 0}, "on_each_pair's_order": {"agree": 1, "disagree": 0}}, "HSE06-D3(BJ) against r²SCAN+rVV10": {"on_each_member's_sign": {"agree": 2, "disagree": 0}, "on_each_pair's_order": {"agree": 1, "disagree": 0}, "mean_difference": 0.34, "mean_absolute_difference_as_percent_of_the_mean_size": 5.0, "mean_absolute_difference_in_changes_between_members_as_percent_of_their_mean_size": 2.5}, "rev-vdW-DF2 against r²SCAN+rVV10": {"on_each_member's_sign": {"agree": 2, "disagree": 0}, "on_each_pair's_order": {"agree": 1, "disagree": 0}, "mean_difference": 0.41, "mean_absolute_difference_as_percent_of_the_mean_size": 6.0, "mean_absolute_difference_in_changes_between_members_as_percent_of_their_mean_size": 5.1}, "ωB97M-V against r²SCAN+rVV10": {"on_each_member's_sign": {"agree": 2, "disagree": 0}, "on_each_pair's_order": {"agree": 1, "disagree": 0}, "mean_difference": -0.055, "mean_absolute_difference_as_percent_of_the_mean_size": 0.8, "mean_absolute_difference_in_changes_between_members_as_percent_of_their_mean_size": 8.9}, "RPBE against r²SCAN+rVV10": {"on_each_member's_sign": {"agree": 2, "disagree": 0}, "on_each_pair's_order": {"agree": 1, "disagree": 0}, "mean_difference": 1.09, "mean_absolute_difference_as_percent_of_the_mean_size": 16.0, "mean_absolute_difference_in_changes_between_members_as_percent_of_their_mean_size": 10.1}}}]}